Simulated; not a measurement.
{"series": "decomposition of an adsorbed fragment, as the reaction changes (crystal: Ge; face: (001)-2×1; cover of the other sites: none; other atom's group: Cl; strain: strained by −1.5% in its plane; at the two atoms of one dimer (Ge–SiH₂Cl and Ge–Cl))", "what_changes": "the reaction", "about": "These values are gathered from the members' own records, and the series may have further members that aren't given here. A pair of members is compared in the methods that have both. The methods disagree on it if two put it in opposite orders, each by more than any stated margin, and it's otherwise too close to tell if one is within that margin. Signs are counted likewise. A percentage is null where the mean size is within the margin. Agreement between methods doesn't show that they're right.", "quantities": [{"quantity": "the reaction energy, in eV", "methods_and_checks": ["Plane-wave PAW DFT on slabs in the DFT code, with no zero-point terms. A learned potential proposed the structures, r²SCAN+rVV10 converged them, and any other method is a single point on those. This sort of step missed our check against measurements. Against a barrier that we estimated from the measured lifetime of SiH₃ on Si(001) and an assumed prefactor, with zero-point terms added and the lowest of our mechanisms, r²SCAN+rVV10 was 0.34 eV too low (36% of its size). On the same structures the error was 0.34 eV (37%) in HSE06-D3(BJ), 0.53 eV (56%) in rev-vdW-DF2, 0.40 eV (43%) in RPBE. RPBE has no dispersion term, so can put a state that dispersion binds, as it does a large adsorbed molecule, far too high. The methods' agreement is therefore also counted without it."], "members": [{"member": "SiH₂Cl* → SiHCl* + H*", "note": "Its own record lists a doubt.", "r²SCAN+rVV10": -0.26, "HSE06-D3(BJ)": -0.19, "rev-vdW-DF2": -0.06, "RPBE": -0.1}, {"member": "SiH₂Cl* → SiH₂* + Cl*", "note": "Its own record lists a doubt.", "r²SCAN+rVV10": -0.02, "HSE06-D3(BJ)": 0.03, "rev-vdW-DF2": 0.11, "RPBE": 0.12}], "agreement": {"margin": 0.03, "all methods but RPBE": {"on_each_member's_sign": {"agree": 1, "disagree": 0, "too_close_to_tell": 1}, "on_each_pair's_order": {"agree": 1, "disagree": 0}}, "all methods": {"on_each_member's_sign": {"agree": 1, "disagree": 0, "too_close_to_tell": 1}, "on_each_pair's_order": {"agree": 1, "disagree": 0}}, "HSE06-D3(BJ) against r²SCAN+rVV10": {"on_each_member's_sign": {"agree": 1, "disagree": 0, "too_close_to_tell": 1}, "on_each_pair's_order": {"agree": 1, "disagree": 0}, "mean_difference": 0.06, "mean_absolute_difference_as_percent_of_the_mean_size": 42.9, "mean_absolute_difference_in_changes_between_members_as_percent_of_their_mean_size": 8.3}, "rev-vdW-DF2 against r²SCAN+rVV10": {"on_each_member's_sign": {"agree": 1, "disagree": 0, "too_close_to_tell": 1}, "on_each_pair's_order": {"agree": 1, "disagree": 0}, "mean_difference": 0.165, "mean_absolute_difference_as_percent_of_the_mean_size": 117.9, "mean_absolute_difference_in_changes_between_members_as_percent_of_their_mean_size": 29.2}, "RPBE against r²SCAN+rVV10": {"on_each_member's_sign": {"agree": 1, "disagree": 0, "too_close_to_tell": 1}, "on_each_pair's_order": {"agree": 1, "disagree": 0}, "mean_difference": 0.15, "mean_absolute_difference_as_percent_of_the_mean_size": 107.1, "mean_absolute_difference_in_changes_between_members_as_percent_of_their_mean_size": 8.3}}}]}